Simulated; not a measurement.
{"formula": "BaSrMgBi2", "space_group": "Cmc2_1", "property": "spin–orbit splittings at the band edges", "method": {"name": "r²SCAN with spin–orbit coupling", "program": "dft", "known_error": "In our tests on 11 semiconductors with no atom heavier than tellurium, r²SCAN's split-off energies were typically 5% under the measured ones (in Carrier and Wei, arXiv:cond-mat/0403409), while its gaps are usually too narrow, and its spin splittings have had only one test against measurement (Sakano et al., arXiv:1205.3005)."}, "notes": ["The bands, and so the gap, were made self-consistent with spin–orbit coupling, with no atom moved.", "Coordinates of k are in the reciprocal axes of the conventional cell.", "The remaining notes are on the crystal's structure and ground state.", "The ground state's two gaps alone don't show whether spin–orbit coupling has inverted the bands.", "Without spin–orbit coupling, the gap in r²SCAN+rVV10 of a compound of Pb, Bi or Po can be far wider than the real one, as it is in PbTe and Bi₂Te₃.", "With spin–orbit coupling a gap in r²SCAN+rVV10 is usually too narrow, unless the bands are inverted, so it needn't be nearer the real one than the gap without."], "caution": "Some of these results are doubtful; see the notes after them.", "values": {"r²SCAN_gap_without_the_coupling_eV": 0.73, "r²SCAN_gap_with_the_coupling_eV": 0.27, "valence_top_at": "near k = (0, 0.08, 0)", "conduction_bottom_at": "near k = (0.01, 0.99, 0)", "valence_spin_splitting_meV": 39, "valence_spin_splitting_coefficient_α_eV_Å": 0.92, "conduction_spin_splitting_meV": 5, "conduction_spin_splitting_coefficient_α_eV_Å": 0.38}, "structure": {"cell": {"a": 4.951, "b": 18.918, "c": 7.881}, "sites": [["Ba", "4a", 0, 0.201, 0], ["Sr", "4a", 0, 0.0228, 0.3029], ["Mg", "4a", 0, 0.4067, 0.1404], ["Bi", "4a", 0, 0.1667, 0.5471], ["Bi", "4a", 0, 0.4382, 0.5183]], "relaxed_in": "r²SCAN+rVV10", "starting_structure": "a guess, made by putting other elements into another crystal's structure, and relaxing or resizing it with learned potentials"}, "ground_state": {"method": "r²SCAN+rVV10", "program": "dft", "energy_above_hull_meV_per_atom": 0, "magnetic_order": "none"}, "notes_on_the_results": {"notes": ["In so narrow a gap the coupling may have inverted the bands, which this calculation doesn't check.", "Without the coupling, the valence edge at Γ has three levels within 216 meV. With it, the second pair of levels there lies 109 meV lower than the first, and the third 935 meV lower. The closest fit to one threefold level has a split-off energy of 865 meV. That doesn't count as a value, since without the coupling another level lies 758 meV lower, and the coupling here may be strong enough to mingle the two.", "Without the coupling, the conduction edge isn't a threefold level that lies clear of the other bands, so it gets no split-off energy.", "Spins at the valence edge: the band's two branches lie 39 meV apart. The edge lies 0.028 Å⁻¹ from Γ, where time reversal makes them meet, and 18 meV higher than the band there. Near Γ they part by 2αk, with a linear coefficient α of 0.92 eV Å along [0 1 0] and next to nothing across it. The spins keep mostly to one axis, along [1 0 0]. Their component along it makes up 99% of their squared length, with each direction of k weighted by its splitting squared. Rashba's pattern makes up 42% of the spins' squared length, with the same weights.", "Spins at the conduction edge: the band's two branches lie 5.0 meV apart. The edge lies 0.007 Å⁻¹ from the zone-boundary point k = (0, 1, 0), where time reversal makes them meet, and 1.2 meV lower than the band there. Near that point they part by 2αk, with a linear coefficient α of 0.38 eV Å along [1 0 0] and next to nothing across it. The spins keep mostly to one axis, along [0 1 0]. Their component along it makes up 100% of their squared length, with each direction of k weighted by its splitting squared. Rashba's pattern makes up 50% of the spins' squared length, with the same weights."]}, "run_times": {"this_property": ["r²SCAN single point, 2 runs (10 atoms): 12 s (36 k-points) and 25 s (135 k-points) on 4 vCPUs (AMD EPYC).", "r²SCAN single point with band energies (10 atoms, 60 k-points, bands at 103 k-points): 20 s on 16 vCPUs (AMD EPYC).", "r²SCAN single point with band energies (10 atoms, 60 k-points, bands at 24 k-points): 30 s on 4 vCPUs (AMD EPYC).", "r²SCAN+SOC single point with band energies (10 atoms, 48 k-points, with a search for the band edges over many further k-points): 73 s on 16 vCPUs (AMD EPYC).", "Together these used 29 vCPU-minutes."]}}